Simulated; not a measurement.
{"formula": "Sc6Sn2Sb", "space_group": "P-62m", "property": "Bader charges", "method": {"name": "r²SCAN, with Bader's analysis of the density", "program": "our DFT code", "known_error": "In our tests on over 100 crystals, our DFT code's and VASP's mean charges of an element differed by 0.01 e in the median, and by about 0.3 e at most, in perchlorates, where our DFT code's match a calculation with all the electrons."}, "notes": ["Sites are numbered by element in the order of the structure's list, and are given only where an element's atoms differ by 0.05 e or more.", "A Bader charge is not an oxidation state: in a salt it's usually smaller, and in an alloy it also counts how the atoms share the space.", "Our own script averages the atoms' charges, and gives any maximum of the density on a bond between two like atoms of a non-metal or metalloid to those atoms.", "Electrons between the atoms, as in an electride, count as an atom's unless the density has a maximum there.", "The values leave out spin–orbit coupling.", "The remaining notes are on the crystal's structure and ground state.", "r²SCAN can give a metal moments that are too large, or that the real one lacks, and can choose the wrong order."], "caution": "The crystal's structure or ground state is in some doubt; see the notes after the results.", "structure": {"cell": {"a": 7.717, "c": 4.169}, "sites": [["Sc", "3f", 0.2573, 0, 0], ["Sc", "3g", 0.5911, 0, 0.5], ["Sn", "2c", "1/3", "2/3", 0], ["Sb", "1b", 0, 0, 0.5]], "relaxed_in": "r²SCAN", "starting_structure": "a calculated one from the Alexandria database"}, "values": {"mean_charges_e": {"Sc": 1.26, "Sn": -2.48, "Sb": -2.6}, "charges_of_unlike_sites_e": {"Sc1": 1.23, "Sc2": 1.29}, "mean_basin_volumes_Å3": {"Sc": 14.7, "Sn": 42.5, "Sb": 41.5}}, "ground_state": {"method": "r²SCAN", "program": "our DFT code", "energy_above_hull_meV_per_atom": 58, "magnetic_order": "ferromagnetic", "kind_of_order_is_decided_in_this_method": false}, "notes_on_the_results": {"notes": ["The remaining notes are on the crystal's structure and ground state.", "The magnetic order is undecided, since the lowest states are too close to rank with confidence."]}, "run_times": {"this_property": ["Our DFT code, r²SCAN single point with Bader charges (9 atoms, 576 k-points, spin-polarised): 2.5 min on 4 vCPUs (AMD EPYC)."]}}